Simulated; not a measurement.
{"formula": "Ca2NiPd3Ga4", "space_group": "P-4m2", "property": "relaxed structure and formation energy", "method": {"name": "r²SCAN", "program": "dft", "known_error": "On magnetic metals in our tests, it missed measured formation enthalpies by 0.08 eV per atom and volumes by 2% on average. Its competing phases and elements may have used any of our builds. Put on one zero, their energies agreed within 0.13 meV per atom in nine of ten, but about one magnetic run in fifty ended in another state."}, "notes": ["A learned potential took the relaxation's first steps, and DFT finished it. No distortion of lower symmetry was looked for, except any that an order of spins or orbitals brings, so the crystal may be unstable against one.", "The hull is built from a list of measured and predicted phases of these elements, in the same method. Most of those were relaxed by a learned potential and then loosely by DFT, which in a few left the potential's cell as it was.", "In our tests the cohesive energies of 22 transition metals missed by 0.4 eV per atom on average, and a compound carries its elements' errors in proportion.", "The states at the Fermi level are averaged over about 0.1 eV.", "A label such as Pd1 counts that element's sites, in the structure's order.", "Our list of phases has no other structure of this formula, so none was compared."], "caution": "Some of these results are doubtful; see the notes after them.", "values": {"formation_energy_eV_per_atom": -0.666, "energy_above_hull_meV_per_atom": 44, "cohesive_energy_eV_per_atom": 3.91, "band_gap_eV": 0.0, "states_at_fermi_level_per_eV_per_atom": 0.57, "unenhanced_sommerfeld_coefficient_mJ_per_K2_per_mol_of_atoms": 1.35, "density_g_per_cm3": 6.72, "volume_Å3_per_atom": 18.21, "magnetic_order": "ferromagnetic", "kind_of_order_is_decided_in_this_method": false, "net_moment_μB_per_formula_unit": 0.21, "dimensions_of_bonding": 3, "is_polar": false, "nearest_neighbours_Å": {"Ni–Ga": 2.45, "Pd–Ga": 2.45, "Ca–Pd": 3.17}, "neighbours": {"Ca": "6 Pd (4 at 3.17 and 2 at 3.33 Å), 8 Ga (4 at 3.20 and 4 at 3.40 Å) and 2 Ni at 3.33 Å", "Ni": "4 Ga at 2.45 Å, 4 Pd at 2.93 Å and 4 Ca at 3.33 Å [distorted cuboctahedron]", "Pd1": "4 Ga at 2.45 Å, 4 Ni at 2.93 Å and 4 Ca at 3.33 Å [distorted cuboctahedron]", "Pd2": "5 Ga (1 at 2.51 and 4 at 2.55 Å) and 4 Ca at 3.17 Å", "Ga1 and Ga2": "4 Pd at 2.55 Å, 4 Ga at 2.93 Å and 4 Ca at 3.40 Å [distorted cuboctahedron]", "Ga3": "2 Ni at 2.45 Å, 3 Pd (2 at 2.45 and 1 at 2.51 Å) and 4 Ca at 3.20 Å"}, "lowest_mixture_of_other_formulas": [{"formula": "CaPd3Ga2", "space_group": "Imma", "share_of_atoms": 0.5, "formation_energy_eV_per_atom": -0.818, "structure_is_from": "our own calculations"}, {"formula": "CaNi2Ga3", "space_group": "Cmcm", "share_of_atoms": 0.3, "formation_energy_eV_per_atom": -0.514, "structure_is_from": "the Materials Project"}, {"formula": "Ca2PdGa3", "space_group": "Cm", "share_of_atoms": 0.1, "formation_energy_eV_per_atom": -0.694, "structure_is_from": "Alexandria"}, {"formula": "CaPdGa", "space_group": "Pnma", "share_of_atoms": 0.1, "formation_energy_eV_per_atom": -0.773, "structure_is_by_analogy": true}], "energy_above_that_mixture_meV_per_atom": 44}, "structure": {"cell": {"a": 4.141, "c": 10.623}, "sites": [["Ca", "2g", 0, 0.5, 0.2456], ["Ni", "1a", 0, 0, 0], ["Pd", "1b", 0.5, 0.5, 0], ["Pd", "2g", 0, 0.5, 0.6401], ["Ga", "1c", 0.5, 0.5, 0.5], ["Ga", "1d", 0, 0, 0.5], ["Ga", "2g", 0, 0.5, 0.8767]], "relaxed_in": "r²SCAN", "before_relaxation": {"source": "a calculated one from the Alexandria database", "space_group": "P-4m2", "cell": {"a": 4.282, "c": 10.333}, "sites": [["Ca", "2g", 0, 0.5, 0.2408], ["Ni", "1a", 0, 0, 0], ["Pd", "1b", 0.5, 0.5, 0], ["Pd", "2g", 0, 0.5, 0.6378], ["Ga", "1c", 0.5, 0.5, 0.5], ["Ga", "1d", 0, 0, 0.5], ["Ga", "2g", 0, 0.5, 0.8805]]}}, "notes_on_the_results": {"notes": ["The formation energy is relative to fcc Ca, ferromagnetic fcc Ni, fcc Pd (ferromagnetic in r²SCAN, unlike the real metal; the moments lower that metal by about 10 meV per Pd atom) and α-Ga.", "The magnetic order is undecided, since the lowest states are too close to rank with confidence. DFT often gives a metal weak moments that the real one lacks, so this one's may not be real."]}, "run_times": {"relaxation_and_ground_state": ["The learned potential PET-OMat, first guess at the structure, which DFT may not use (10 atoms): 11 s on 4 vCPUs (AMD EPYC).", "r²SCAN single point, 7 runs (10 atoms): from 12 s (196 k-points, light settings) to 42 s (200 k-points, spin-polarised, light settings) on 4 vCPUs (AMD EPYC), summing to 3.2 min.", "r²SCAN single point, 8 runs (spin-polarised): from 17 s (10 atoms, 486 k-points) to 64 s (20 atoms, 108 k-points, light settings) on 16 vCPUs, summing to 4.3 min.", "r²SCAN relaxation, 2 runs (10 atoms, 196 k-points, spin-polarised, 6 steps): 21 to 23 s each on 16 vCPUs (AMD EPYC).", "r²SCAN single point with band energies (10 atoms, 576 k-points, bands at 126 k-points, spin-polarised): 36 s on 16 vCPUs (AMD EPYC).", "Together these used 1.7 vCPU-hours."]}}